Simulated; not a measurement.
{"material": "Ni(111) on HfO₂(001) (baddeleyite structure)", "family": "metal films on oxides and halides", "design": {"metal": "Ni(111)", "substrate": "HfO2(001)"}, "interface": "Ni(111) on HfO₂(001) (baddeleyite structure)", "metal_structure": "fcc", "model": "A clean film on a clean face, at 0 K. It is strained to a common cell with at least six of its atoms to a layer, and never to a smaller one or a multiple of that, even where the two lattices match, so it usually meets the face at many different sites. The work of adhesion is the work to part them, or twice the metal's surface energy if that is less. The contact angle follows from it by the Young–Dupré equation.", "method": "r²SCAN+rVV10 with PAW at 450 eV, in the DFT code. The learned potential PET-MAD searched for the face's reconstruction and the film's placing, and DFT relaxed the lowest that it found, with the ceramic's lower half held and the film's outer layers rigid. There is no dipole correction. Each material's crystal and surface energy, and an insulator's band edges, were calculated once beforehand, and aren't among this design's timed runs.", "check_against_measurements": {"summary": "The work of adhesion was compared with published wetting, mostly read at second hand (Harding 1970, Ogino 1973, Li 1992, Gladkikh 2015, and others). Nearly all is of liquid drops, whose works were divided by 0.78, the median ratio of the liquids' measured tensions to the calculated surface energies. On 46 pairs, changes were 0.73 J/m² off, against 0.84 for predicting none, but changes of substrate alone were no better than predicting none, and Fe, Co and Ni on silica came out about 1 J/m² too low. So the least change is supported only for a change of metal. A single contact angle, fitted to all pairs, does better, at 0.60. Pairs that reacted in the laboratory were left out, though some are allowed here, such as Ti on MgO. The angle was not scored, and the height and the barrier are unchecked. Three pairs that were found later, on Y₂O₃ and BaTiO₃, were missed by 0.4 to 0.6 J/m², and leave those figures nearly as they are. Only 16 of the listed crystals were compared, so the rest are unchecked, as are films of Sb, Bi and compounds.", "properties": {"work of adhesion": {"bar": "missed, with an error in a change of 0.73 J/m² where at most 0.45 was allowed, and 73% of signs right where 80% were needed", "least_change_taken_as_resolved": "0.8 J/m²"}}, "failed": {"a work of adhesion's change between two substrates": "an error in a change of 0.68 J/m², against a bar of 0.45 and 0.60 for predicting no change"}}, "warnings": ["The pair was screened for reactions by a potential with no spin, which can miss this metal's."], "work_of_adhesion_J_per_m2": 1.63, "work_to_part_J_per_m2": 1.63, "work_to_part_before_sides_relax_J_per_m2": 2.11, "work_to_part_by_PET_MAD_J_per_m2": 1.28, "contact_angle_degrees": 110, "metal_surface_energy_J_per_m2": 2.47, "ceramic_surface_energy_mean_of_both_faces_J_per_m2": 2.01, "first_layer_above_highest_ceramic_atom_angstrom": 1.43, "first_layer_to_nearest_ceramic_atom": {"Ni–O": {"least_angstrom": 1.94, "mean_angstrom": 2.26}, "Ni–Hf": {"least_angstrom": 2.58, "mean_angstrom": 2.96}}, "in_the_top_angstrom_of_a_cell_of_the_bare_face": "2 O and 1 Hf", "area_angstrom2": 79.2, "film_principal_strains": [0.0289, -0.0138], "angle_as_laid_between_film_shortest_in_plane_bond_and_face_shortest_repeat_degrees": 16.2, "k_mesh": [4, 3, 1], "electron_barrier_with_HSE06_edges_eV": 1.89, "ceramic_HSE06_gap_on_its_mesh_eV": 5.71, "barrier_range_over_the_middle_atoms_eV": 0.55, "barrier_definition": "The bulk's HSE06 conduction edge, lined up on the electrostatic potential at the slab's middle atoms, less the slab's r²SCAN+rVV10 Fermi level. The range is the span of those atoms' line-ups. That span is between single sites of a thin, relaxed slab, and isn't the mean's error. In 173 test designs the innermost atoms alone moved the mean by at most about 0.25 eV.", "bulk_HSE06_and_r2SCAN_edges_seconds_on_16_CPUs": 60, "crystals": ["HfO₂ is indexed in P21/c, with a = 5.092 Å, b = 5.184 Å, c = 5.259 Å, β = 99.3°, as DFT relaxed it."], "structure_relaxed_by_PET_MAD": {"cell_angstrom": [[5.092, 5.184, 0.0], [-10.185, 5.184, 0.0], [0.0, 0.0, 28.502]], "elements": ["O", "O", "O", "O", "O", "O", "Hf", "Hf", "Hf", "Hf", "Hf", "Hf", "O", "O", "O", "O", "O", "O", "O", "O", "O", "O", "O", "O", "Hf", "Hf", "Hf", "Hf", "Hf", "Hf", "O", "O", "O", "O", "O", "O", "O", "O", "O", "O", "O", "O", "Hf", "Hf", "Hf", "Hf", "Hf", "Hf", "O", "O", "O", "O", "O", "O", "O", "O", "O", "O", "O", "O", "Hf", "Hf", "Hf", "Hf", "Hf", "Hf", "O", "O", "O", "O", "O", "O", "Ni", "Ni", "Ni", "Ni", "Ni", "Ni", "Ni", "Ni", "Ni", "Ni", "Ni", "Ni", "Ni", "Ni", "Ni", "Ni", "Ni", "Ni", "Ni", "Ni", "Ni", "Ni", "Ni", "Ni", "Ni", "Ni", "Ni", "Ni", "Ni", "Ni", "Ni", "Ni", "Ni", "Ni", "Ni", "Ni", "Ni", "Ni", "Ni", "Ni", "Ni", "Ni", "Ni", "Ni", "Ni", "Ni", "Ni", "Ni", "Ni", "Ni", "Ni", "Ni", "Ni", "Ni", "Ni", "Ni", "Ni", "Ni", "Ni", "Ni"], "positions_angstrom": [[-3.605, 6.698, 5.5], [1.488, 1.514, 5.5], [1.488, 6.698, 5.5], [-6.39, 4.166, 5.854], [3.794, 4.166, 5.854], [-1.298, 4.166, 5.854], [-4.824, 5.422, 6.414], [-9.917, 5.422, 6.414], [0.268, 5.422, 6.414], [-2.47, 7.946, 6.657], [2.623, 2.762, 6.657], [-2.47, 2.762, 6.657], [-0.964, 6.73, 7.155], [-6.056, 6.73, 7.155], [-0.964, 1.546, 7.155], [-4.054, 9.055, 7.583], [1.038, 3.871, 7.583], [-4.054, 3.871, 7.583], [-3.684, 6.386, 8.057], [-8.776, 6.386, 8.057], [1.408, 6.386, 8.057], [-6.828, 3.508, 8.587], [3.356, 3.508, 8.587], [-1.736, 3.508, 8.587], [-0.063, 7.555, 8.974], [-5.155, 7.555, 8.974], [-0.063, 2.372, 8.974], [-8.012, 4.947, 9.362], [2.172, 4.947, 9.362], [-2.92, 4.947, 9.362], [-1.264, 6.111, 9.732], [-6.357, 6.111, 9.732], [-1.264, 0.927, 9.732], [-4.505, 9.028, 10.377], [0.587, 3.844, 10.377], [-4.505, 3.844, 10.377], [-4.032, 6.501, 10.684], [1.061, 1.323, 10.699], [1.067, 6.505, 10.702], [-7.245, 4.236, 11.232], [2.936, 4.259, 11.256], [-2.153, 4.228, 11.236], [-0.497, 5.383, 11.594], [-5.598, 5.4, 11.604], [4.578, 5.422, 11.617], [-3.384, 8.005, 11.994], [1.732, 2.814, 12.003], [-3.371, 2.816, 12.021], [-1.707, 6.8, 12.401], [-6.782, 6.844, 12.415], [-1.675, 1.684, 12.44], [-4.883, 9.157, 12.963], [0.241, 3.945, 12.935], [-4.916, 3.931, 12.984], [-4.449, 6.48, 13.366], [0.698, 1.361, 13.426], [0.662, 6.495, 13.421], [-2.505, 8.769, 13.809], [2.584, 3.568, 13.905], [-2.53, 3.626, 13.865], [-1.015, 7.52, 14.248], [-6.003, 7.594, 14.272], [-0.865, 2.554, 14.272], [-8.714, 5.038, 14.594], [1.521, 5.069, 14.641], [-3.803, 4.939, 14.614], [-2.256, 6.181, 15.084], [-6.881, 5.919, 15.014], [3.204, 6.191, 15.065], [-4.918, 3.381, 15.608], [-4.795, 8.774, 15.504], [-0.141, 4.145, 15.442], [-5.891, 9.406, 17.02], [-4.234, 11.217, 17.048], [-6.627, 11.81, 16.885], [-8.97, 12.542, 16.991], [-11.348, 13.304, 17.06], [-3.53, 8.744, 17.032], [-2.51, 12.924, 17.086], [-4.851, 13.544, 17.017], [-7.282, 14.249, 17.154], [-9.629, 15.033, 17.098], [-1.861, 10.604, 16.894], [-8.254, 10.102, 17.2], [-10.596, 10.748, 17.018], [-7.845, 16.684, 16.929], [-0.101, 12.197, 17.097], [-4.919, 8.426, 19.06], [-3.223, 10.16, 18.991], [-5.635, 10.84, 18.998], [-8.006, 11.571, 19.014], [-10.371, 12.196, 18.997], [-12.723, 12.926, 18.972], [-1.526, 11.869, 19.029], [-3.924, 12.575, 19.031], [-6.278, 13.211, 19.012], [-8.678, 13.941, 19.056], [-11.068, 14.681, 19.032], [-7.28, 9.09, 19.074], [-4.604, 14.972, 19.07], [-6.967, 15.679, 19.034], [-9.3, 16.372, 19.02], [-3.953, 7.394, 21.001], [-2.255, 9.122, 21.001], [-4.632, 9.813, 21.001], [-7.008, 10.504, 21.001], [-9.384, 11.196, 21.001], [-11.761, 11.887, 21.001], [-0.558, 10.85, 21.001], [-2.934, 11.541, 21.001], [-5.311, 12.232, 21.001], [-7.687, 12.924, 21.001], [-10.063, 13.615, 21.001], [-1.237, 13.269, 21.001], [-3.613, 13.96, 21.001], [-5.99, 14.652, 21.001], [-8.366, 15.343, 21.001], [-5.99, 9.468, 23.002], [-4.292, 11.196, 23.002], [-6.668, 11.887, 23.002], [-9.045, 12.578, 23.002], [-11.421, 13.269, 23.002], [-3.613, 8.777, 23.002], [-2.595, 12.924, 23.002], [-4.971, 13.615, 23.002], [-7.348, 14.306, 23.002], [-9.724, 14.997, 23.002], [-1.916, 10.505, 23.002], [-8.366, 10.159, 23.002], [-10.742, 10.85, 23.002], [-8.026, 16.725, 23.002], [-0.218, 12.232, 23.002]]}, "structure_relaxed_by_DFT": {"cell_angstrom": [[5.092, 5.184, 0.0], [-10.185, 5.184, 0.0], [0.0, 0.0, 28.502]], "elements": ["O", "O", "O", "O", "O", "O", "Hf", "Hf", "Hf", "Hf", "Hf", "Hf", "O", "O", "O", "O", "O", "O", "O", "O", "O", "O", "O", "O", "Hf", "Hf", "Hf", "Hf", "Hf", "Hf", "O", "O", "O", "O", "O", "O", "O", "O", "O", "O", "O", "O", "Hf", "Hf", "Hf", "Hf", "Hf", "Hf", "O", "O", "O", "O", "O", "O", "O", "O", "O", "O", "O", "O", "Hf", "Hf", "Hf", "Hf", "Hf", "Hf", "O", "O", "O", "O", "O", "O", "Ni", "Ni", "Ni", "Ni", "Ni", "Ni", "Ni", "Ni", "Ni", "Ni", "Ni", "Ni", "Ni", "Ni", "Ni", "Ni", "Ni", "Ni", "Ni", "Ni", "Ni", "Ni", "Ni", "Ni", "Ni", "Ni", "Ni", "Ni", "Ni", "Ni", "Ni", "Ni", "Ni", "Ni", "Ni", "Ni", "Ni", "Ni", "Ni", "Ni", "Ni", "Ni", "Ni", "Ni", "Ni", "Ni", "Ni", "Ni", "Ni", "Ni", "Ni", "Ni", "Ni", "Ni", "Ni", "Ni", "Ni", "Ni", "Ni", "Ni"], "positions_angstrom": [[-3.605, 6.698, 5.5], [1.488, 1.514, 5.5], [1.488, 6.698, 5.5], [-6.39, 4.166, 5.854], [3.794, 4.166, 5.854], [-1.298, 4.166, 5.854], [-4.824, 5.422, 6.414], [-9.917, 5.422, 6.414], [0.268, 5.422, 6.414], [-2.47, 7.946, 6.657], [2.623, 2.762, 6.657], [-2.47, 2.762, 6.657], [-0.964, 6.73, 7.155], [-6.056, 6.73, 7.155], [-0.964, 1.546, 7.155], [-4.054, 9.055, 7.583], [1.038, 3.871, 7.583], [-4.054, 3.871, 7.583], [-3.684, 6.386, 8.057], [-8.776, 6.386, 8.057], [1.408, 6.386, 8.057], [-6.828, 3.508, 8.587], [3.356, 3.508, 8.587], [-1.736, 3.508, 8.587], [-0.063, 7.555, 8.974], [-5.155, 7.555, 8.974], [-0.063, 2.372, 8.974], [-8.012, 4.947, 9.362], [2.172, 4.947, 9.362], [-2.92, 4.947, 9.362], [-1.264, 6.111, 9.732], [-6.357, 6.111, 9.732], [-1.264, 0.927, 9.732], [-4.505, 9.028, 10.377], [0.587, 3.844, 10.377], [-4.505, 3.844, 10.377], [-4.037, 6.506, 10.659], [1.061, 1.329, 10.671], [1.062, 6.51, 10.677], [-7.259, 4.26, 11.23], [2.923, 4.29, 11.254], [-2.166, 4.255, 11.232], [-0.498, 5.399, 11.605], [-5.603, 5.417, 11.615], [4.581, 5.439, 11.628], [-3.392, 8.01, 12.005], [1.734, 2.821, 12.003], [-3.376, 2.823, 12.022], [-1.703, 6.83, 12.355], [-6.769, 6.888, 12.357], [-1.661, 1.731, 12.37], [-4.901, 9.174, 12.952], [0.236, 3.962, 12.924], [-4.935, 3.944, 12.964], [-4.455, 6.494, 13.328], [0.694, 1.366, 13.38], [0.654, 6.499, 13.386], [-2.534, 8.747, 13.801], [2.557, 3.547, 13.893], [-2.555, 3.612, 13.849], [-1.022, 7.528, 14.237], [-6.018, 7.598, 14.274], [-0.875, 2.57, 14.248], [-8.724, 5.048, 14.577], [1.515, 5.067, 14.628], [-3.822, 4.948, 14.583], [-2.26, 6.153, 14.993], [-6.873, 5.875, 14.896], [3.209, 6.171, 14.944], [-4.921, 3.387, 15.574], [-4.784, 8.752, 15.465], [-0.207, 4.181, 15.41], [-5.877, 9.378, 16.997], [-4.19, 11.194, 17.046], [-6.597, 11.783, 16.838], [-8.942, 12.511, 16.967], [-11.331, 13.281, 17.05], [-3.502, 8.732, 17.015], [-2.494, 12.905, 17.069], [-4.831, 13.508, 16.974], [-7.246, 14.223, 17.08], [-9.6, 15.022, 17.08], [-1.838, 10.563, 16.867], [-8.223, 10.084, 17.168], [-10.572, 10.746, 16.964], [-7.844, 16.683, 16.9], [-0.076, 12.167, 17.076], [-4.886, 8.402, 19.044], [-3.192, 10.14, 18.977], [-5.596, 10.828, 18.976], [-7.974, 11.546, 18.99], [-10.337, 12.18, 18.978], [-12.686, 12.906, 18.968], [-1.489, 11.858, 19.009], [-3.888, 12.559, 19.02], [-6.25, 13.21, 18.983], [-8.617, 13.921, 19.017], [-11.024, 14.651, 19.022], [-7.245, 9.076, 19.04], [-4.567, 14.956, 19.039], [-6.927, 15.655, 18.995], [-9.28, 16.345, 18.991], [-3.912, 7.378, 20.994], [-2.214, 9.106, 20.994], [-4.591, 9.798, 20.994], [-6.967, 10.489, 20.994], [-9.343, 11.18, 20.994], [-11.72, 11.871, 20.994], [-0.517, 10.834, 20.994], [-2.893, 11.526, 20.994], [-5.27, 12.217, 20.994], [-7.646, 12.908, 20.994], [-10.022, 13.599, 20.994], [-1.196, 13.254, 20.994], [-3.572, 13.945, 20.994], [-5.949, 14.636, 20.994], [-8.325, 15.327, 20.994], [-5.948, 9.452, 22.995], [-4.251, 11.18, 22.995], [-6.628, 11.871, 22.995], [-9.004, 12.562, 22.995], [-11.38, 13.254, 22.995], [-3.572, 8.761, 22.995], [-2.554, 12.908, 22.995], [-4.93, 13.599, 22.995], [-7.306, 14.29, 22.995], [-9.683, 14.981, 22.995], [-1.875, 10.489, 22.995], [-8.325, 10.143, 22.995], [-10.701, 10.834, 22.995], [-7.985, 16.709, 22.995], [-0.177, 12.217, 22.995]]}, "run_times": ["search of a film's placings with PET-MAD (132 atoms): 185 s on 16 vCPUs (AMD EPYC).", "r²SCAN+rVV10 relaxation of a slab (132 atoms): 1,054 s on 60 vCPUs (AMD EPYC).", "r²SCAN+rVV10 relaxation of a slab, 4 runs (60 to 72 atoms): 141 to 1,001 s each on 16 vCPUs (AMD EPYC, Intel Xeon).", "r²SCAN+rVV10 levels of a slab (132 atoms): 293 s on 60 vCPUs (AMD EPYC)."]}